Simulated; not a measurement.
{"formula": "RbTlGa2Cl8", "space_group": "R-3", "property": "spin–orbit splittings at the band edges", "method": {"name": "r²SCAN with spin–orbit coupling", "program": "dft", "known_error": "In our tests on 11 semiconductors with no atom heavier than tellurium, r²SCAN's split-off energies were typically 5% under the measured ones (in Carrier and Wei, arXiv:cond-mat/0403409), while its gaps are usually too narrow, and its spin splittings have had only one test against measurement (Sakano et al., arXiv:1205.3005)."}, "notes": ["The bands, and so the gap, were made self-consistent with spin–orbit coupling, with no atom moved.", "The crystal has an inversion, which with time reversal keeps every level twofold, so no band's spins are split.", "Coordinates of k are in the reciprocal axes of the conventional cell.", "The remaining notes are on the crystal's structure and ground state.", "Without spin–orbit coupling, the gap in r²SCAN+rVV10 of a halide of Tl or Pb is typically about 10% too narrow."], "values": {"r²SCAN_gap_without_the_coupling_eV": 5.13, "r²SCAN_gap_with_the_coupling_eV": 5.03, "valence_top_at": "near k = (0.58, −0.35, 1)", "conduction_bottom_at": "zone-boundary point k = (0, 0, 1.5)", "valence_spin_splitting_meV": 0, "valence_spin_splitting_coefficient_α_eV_Å": 0, "conduction_spin_splitting_meV": 0, "conduction_spin_splitting_coefficient_α_eV_Å": 0}, "structure": {"cell": {"a": 6.78, "c": 26.29}, "sites": [["Rb", "3a", 0, 0, 0], ["Tl", "3b", 0, 0, 0.5], ["Ga", "6c", 0, 0, 0.2374], ["Cl", "6c", 0, 0, 0.1548], ["Cl", "18f", -0.0043, 0.4242, 0.9332]], "relaxed_in": "r²SCAN+rVV10", "starting_structure": "a calculated one from the Alexandria database"}, "ground_state": {"method": "r²SCAN+rVV10", "program": "dft", "energy_above_hull_meV_per_atom": 5, "magnetic_order": "none"}, "notes_on_the_results": {"notes": ["Without the coupling, neither edge is a threefold level that lies clear of the other bands, so no split-off energy is given."]}, "run_times": {"this_property": ["r²SCAN single point (12 atoms, 32 k-points): 9 s on 4 vCPUs (Intel Xeon).", "r²SCAN single point (12 atoms, 196 k-points): 9 s on 16 vCPUs (Intel Xeon).", "r²SCAN single point with band energies (12 atoms, 32 k-points, bands at 51 k-points): 14 s on 16 vCPUs (Intel Xeon).", "r²SCAN single point with band energies (12 atoms, 32 k-points, bands at 26 k-points): 20 s on 4 vCPUs (Intel Xeon).", "r²SCAN+SOC single point with band energies (12 atoms, 32 k-points, with a search for the band edges over many further k-points): 6 s on 16 vCPUs (AMD EPYC).", "Together these used 9.7 vCPU-minutes."]}}